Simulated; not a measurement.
{"formula": "ScZr3Co8", "space_group": "R3m", "property": "relaxed structure and formation energy", "method": {"name": "r²SCAN", "program": "dft", "known_error": "On magnetic metals in our tests, it missed measured formation enthalpies by 0.08 eV per atom and volumes by 2% on average. Its competing phases and elements may have used any of our builds. Put on one zero, their energies agreed within 0.13 meV per atom in nine of ten, but about one magnetic run in fifty ended in another state."}, "notes": ["A learned potential took the relaxation's first steps, and DFT finished it. No distortion of lower symmetry was looked for, except any that an order of spins or orbitals brings, so the crystal may be unstable against one.", "The hull is built from a list of measured and predicted phases of these elements, in the same method. Most of those were relaxed by a learned potential and then loosely by DFT, which in a few left the potential's cell as it was.", "In our tests the cohesive energies of 22 transition metals missed by 0.4 eV per atom on average, and a compound carries its elements' errors in proportion.", "The states at the Fermi level are averaged over about 0.1 eV.", "A label such as Zr1 counts that element's sites, in the structure's order.", "The formation energy is relative to hcp Sc (ferromagnetic in r²SCAN, unlike the real metal; the moments lower that metal by about 40 meV per Sc atom), ω-Zr (lower in r²SCAN than its usual form) and ferromagnetic fcc Co (lower in r²SCAN than its usual form).", "Our list of phases has no other structure of this formula, so none was compared.", "r²SCAN puts the magnetic metals Cr, Fe and Co too low in energy beside many of their compounds, so one that has been made can seem unstable, most of all where that element is among its competing phases. In our tests, the formation energies of CoSb, Co₂P, Zr₂Co, HfCo₂, FeGe, FeSi and Cr₃Si lay about 0.1 to 0.2 eV per atom above measured ones, but those of Pt's alloys with Cr or Fe (CrPt₃, FePt, FePt₃ and Fe₃Pt) lay about as far below.", "r²SCAN can give a metal moments that are too large, or that the real one lacks, and can choose the wrong order."], "structure": {"cell": {"a": 4.896, "c": 24}, "sites": [["Sc", "3a", 0, 0, 0], ["Zr", "3a", 0, 0, 0.1241], ["Zr", "3a", 0, 0, 0.5013], ["Zr", "3a", 0, 0, 0.6271], ["Co", "3a", 0, 0, 0.3133], ["Co", "3a", 0, 0, 0.8131], ["Co", "9b", 0.1665, 0.8335, 0.3966], ["Co", "9b", 0.1668, 0.8332, 0.8963]], "relaxed_in": "r²SCAN", "before_relaxation": {"source": "a calculated one from the Alexandria database", "space_group": "R3m", "cell": {"a": 4.886, "c": 23.941}, "sites": [["Sc", "3a", 0, 0, 0], ["Zr", "3a", 0, 0, 0.1242], ["Zr", "3a", 0, 0, 0.5018], ["Zr", "3a", 0, 0, 0.6276], ["Co", "3a", 0, 0, 0.3137], ["Co", "3a", 0, 0, 0.8134], ["Co", "9b", 0.1659, 0.8341, 0.3968], ["Co", "9b", 0.1667, 0.8333, 0.8965]]}}, "values": {"formation_energy_eV_per_atom": -0.235, "energy_above_hull_meV_per_atom": 23, "cohesive_energy_eV_per_atom": 5.14, "band_gap_eV": 0.0, "states_at_fermi_level_per_eV_per_atom": 0.61, "unenhanced_sommerfeld_coefficient_mJ_per_K2_per_mol_of_atoms": 1.44, "density_g_per_cm3": 7.9, "volume_Å3_per_atom": 13.84, "magnetic_order": "ferromagnetic", "kind_of_order_is_decided_in_this_method": true, "net_moment_μB_per_formula_unit": 7.76, "dimensions_of_bonding": 3, "is_polar": true, "nearest_neighbours_Å": {"Co–Co": 2.45, "Zr–Co": 2.85, "Sc–Co": 2.86}, "neighbours": {"Sc": "12 Co (3 at 2.86, 3 at 2.87 and 6 at 2.88 Å) and 4 Zr at 2.98 Å", "Zr1": "12 Co (6 at 2.85, 3 at 2.88 and 3 at 2.90 Å), 1 Sc at 2.98 Å and 3 Zr at 3.02 Å", "Zr2": "12 Co (6 at 2.86, 3 at 2.87 and 3 at 2.88 Å) and 4 Zr at 3.02 Å", "Zr3": "12 Co (3 at 2.85, 3 at 2.87 and 6 at 2.89 Å), 3 Sc at 2.98 Å and 1 Zr at 3.02 Å", "Co1": "6 Co (3 at 2.45 and 3 at 2.46 Å), 3 Zr at 2.87 Å and 3 Sc at 2.87 Å [icosahedron]", "Co2": "6 Co at 2.45 Å and 6 Zr (3 at 2.87 and 3 at 2.88 Å) [icosahedron]", "Co3": "6 Co at 2.45 Å, 4 Zr (3 at 2.85 and 1 at 2.88 Å) and 2 Sc at 2.88 Å [icosahedron]", "Co4": "6 Co (5 at 2.45 and 1 at 2.46 Å), 5 Zr (2 at 2.86, 2 at 2.89 and 1 at 2.90 Å) and 1 Sc at 2.86 Å [icosahedron]"}, "lowest_mixture_of_other_formulas": [{"formula": "Zr6Co23", "space_group": "Fm-3m", "share_of_atoms": 0.544, "formation_energy_eV_per_atom": -0.195, "structure_is_from": "the Materials Project"}, {"formula": "ScZr2Co3", "space_group": "P-3m1", "share_of_atoms": 0.412, "formation_energy_eV_per_atom": -0.339, "structure_is_from": "Alexandria"}, {"formula": "ScCo2", "space_group": "Fd-3m", "share_of_atoms": 0.044, "formation_energy_eV_per_atom": -0.275, "structure_is_from": "the Materials Project"}], "energy_above_that_mixture_meV_per_atom": 23}, "notes_on_the_results": {"notes": ["The relaxed crystal is itself among the listed phases, one from Alexandria."]}, "run_times": {"relaxation_and_ground_state": ["The learned potential PET-OMat, first guess at the structure, which DFT may not use (12 atoms): 8 s on 4 vCPUs (AMD EPYC).", "r²SCAN single point, 2 runs (12 atoms, spin-polarised): 63 s (64 k-points) and 66 s (196 k-points, light settings) on 4 vCPUs (Intel Xeon).", "r²SCAN relaxation, 6 runs (spin-polarised): from 17 s (12 atoms, 256 k-points, 5 steps) to 3.2 min (24 atoms, 128 k-points, 7 steps) on 16 vCPUs, summing to 7.4 min.", "r²SCAN single point, 10 runs (12 atoms, light settings): from 16 s (196 k-points) to 47 s (196 k-points, spin-polarised) on 4 vCPUs (Intel Xeon), summing to 5.8 min.", "r²SCAN single point, 15 runs (spin-polarised): from 14 s (24 atoms, 98 k-points, light settings) to 82 s (24 atoms, 289 k-points) on 16 vCPUs, summing to 7.7 min.", "r²SCAN single point with band energies (12 atoms, 578 k-points, bands at 150 k-points, spin-polarised): 37 s on 16 vCPUs (AMD EPYC).", "Together these used 4.7 vCPU-hours."]}}